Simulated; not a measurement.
{"formula": "Cs2ZnPdF6", "space_group": "Fm-3m", "property": "effective masses", "method": {"name": "r²SCAN without spin–orbit coupling or phonons, as the bare bands' conductivity masses, averaged over each edge's carriers at 300 K", "program": "The DFT code and BoltzTraP2 26.3.1", "known_error": "We have no test on magnets, whose masses depend strongly on the functional."}, "notes": ["The distance to the next band is the least at one k-point, among the states within 0.1 eV of the edge.", "The masses are averaged over magnetic domains.", "The moments are held in their order, which a real crystal may have lost at 300 K. Another order, even of nearly the same energy, can halve or double a heavy mass.", "The remaining notes are on the crystal's structure and ground state.", "r²SCAN can choose the wrong magnetic order, or give one to a crystal that really has none."], "caution": "Some of these results are doubtful; see the notes after them.", "structure": {"cell": {"a": 8.594}, "sites": [["Cs", "8c", 0.25, 0.25, 0.25], ["Zn", "4a", 0, 0, 0], ["Pd", "4b", 0.5, 0.5, 0.5], ["F", "24e", 0.2406, 0, 0]], "relaxed_in": "r²SCAN", "starting_structure": "a calculated one from the Alexandria database"}, "values": {"electron_mass_mₑ": 2.7, "electron_density_of_states_mass_mₑ": 2.7, "effective_density_of_conduction_states_at_300_K_per_cm3": 1.1e+20, "distance_to_the_next_conduction_band_of_its_spin_eV": 0.23, "hole_mass_mₑ": 1.3, "hole_density_of_states_mass_mₑ": 2.6, "effective_density_of_valence_states_at_300_K_per_cm3": 1e+20, "distance_to_the_next_valence_band_of_its_spin_eV": 0.47}, "ground_state": {"method": "r²SCAN", "program": "dft", "energy_above_hull_meV_per_atom": 28, "magnetic_order": "antiferromagnetic"}, "notes_on_the_results": {"notes": ["The gap of these bands, 1.59 eV, is well under HSE06's, 3.29, so their edges may be other states than the real ones, or have other shapes.", "The magnetic cell is twice as large as the crystal's primitive cell. That folds the bands, so the next band can be the same one, brought from another wavevector.", "The remaining notes are on the crystal's structure and ground state.", "Without a U, the gap in r²SCAN of a compound with moments on an open d shell can be several times too narrow."]}, "run_times": {"this_property": ["r²SCAN single point with band energies, 6 runs (20 atoms, 108 k-points, spin-polarised): from 10 s (bands at 30 k-points) to 41 s (bands at 320 k-points) on 16 vCPUs, summing to 2.4 min.", "BoltzTraP2, band interpolation and Boltzmann transport (20 atoms, 8 bands, 298 irreducible k-points): 5 s on 4 vCPUs (Intel Xeon).", "Together these used 39 vCPU-minutes."]}}